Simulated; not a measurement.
{"formula": "La2VPt3Si4", "space_group": "P-4m2", "property": "orbital make-up of the electronic states", "method": {"name": "r²SCAN, with Löwdin's projections of the states", "program": "our DFT code", "known_error": "In our tests on 61 crystals, our DFT code and VASP agreed within 0.05 eV on a centre and 1 point on a share nine times in ten, but another choice of orbitals often changes a share by 10 to 60% of itself, and typically moves a centre by 0.1 eV, or by 0.3 for an early metal's d and 0.7 for a metal's p."}, "notes": ["Our DFT code projects the states on free atoms' orbitals, made orthogonal by Löwdin's method, and our own script averages over energy, so counts and shares are approximate.", "A shell's centre is the mean energy of the middle 80% of its filled states, over all its element's atoms, and its marks are the means around their 10% and 90% points. Its count includes its share of the bonds, so a formally empty shell has one too.", "Energies are from the Fermi level, and states are counted down to −12 eV, or −17 for La 5d, V 3d and Si 3p. A shell may have gaps between its marks, so its centre is a mean and needn't be a level. Weight in a distant band can pull a mark far out, and the centre too.", "Densities of states are of both spins, and are converged to about 5%, except beside narrow peaks and in dips. Those at the Fermi level are averaged over about 0.1 eV, so beside a steep edge they take in its tail.", "The rest of the states lies in shells that aren't named, such as most elements' outer s, or in no orbital, as between the atoms. Most metals' empty p shells aren't projected on, so their neighbours' counts and shares take in part of that weight.", "The d shell of La is wide enough to take in part of the neighbours' states, so its weight in the filled states and at the Fermi level can be too high.", "The f shell of La is empty in the free atom, so its count is mixed in from other states, and its weight in the filled states and at the Fermi level depends much on the projection.", "These states are calculated without spin–orbit coupling, which would split Pt 5d.", "The remaining notes are on the crystal's structure and ground state.", "r²SCAN can give a metal moments that are too large, or that the real one lacks, and can choose the wrong order."], "structure": {"cell": {"a": 4.258, "c": 10.164}, "sites": [["La", "2g", 0, 0.5, 0.2564], ["V", "1a", 0, 0, 0], ["Pt", "1b", 0.5, 0.5, 0], ["Pt", "2g", 0, 0.5, 0.6179], ["Si", "1c", 0.5, 0.5, 0.5], ["Si", "1d", 0, 0, 0.5], ["Si", "2g", 0, 0.5, 0.8664]], "relaxed_in": "r²SCAN", "starting_structure": "a calculated one from the Alexandria database"}, "values": {"filled_shells": {"La 5d": {"electrons_per_atom": 2.3, "centre_eV": -2.82, "lower_mark_eV": -8.0, "upper_mark_eV": -0.4}, "La 4f": {"electrons_per_atom": 0.2, "centre_eV": -2.0, "lower_mark_eV": -5.7, "upper_mark_eV": -0.3}, "V 3d": {"electrons_per_atom": 3.9, "centre_eV": -1.51, "lower_mark_eV": -4.2, "upper_mark_eV": -0.3}, "Pt 5d": {"electrons_per_atom": 8.9, "centre_eV": -4.23, "lower_mark_eV": -6.2, "upper_mark_eV": -2.1}, "Si 3p": {"electrons_per_atom": 2.9, "centre_eV": -3.55, "lower_mark_eV": -7.3, "upper_mark_eV": -0.7}}, "states_at_the_fermi_level_per_eV_per_atom": 0.22, "mean_states_per_eV_per_atom_in_ranges_from_the_fermi_level": {"−1.5 to 0 eV": 0.59, "−0.3 to 0 eV": 0.47, "0 to 0.3 eV": 0.33, "0 to 1.5 eV": 0.41}, "shares_at_the_fermi_level_percent": {"Si 3p": 27, "La 5d": 26, "V 3d": 22, "Pt 5d": 12, "La 4f": 3, "the rest": 9}, "states_at_the_fermi_level_per_eV_per_atom_of_its_element": {"La 5d": 0.29, "La 4f": 0.037, "V 3d": 0.49, "Pt 5d": 0.089, "Si 3p": 0.15}}, "ground_state": {"method": "r²SCAN", "program": "our DFT code", "energy_above_hull_meV_per_atom": 16, "magnetic_order": "antiferromagnetic"}, "notes_on_the_results": {"notes": ["Within 1.5 eV of the Fermi level the density of states, per eV and atom and averaged over about 0.1 eV, is highest (0.74) at −1.25 eV. It stays above half of that from −2.58 to −0.12 eV, which reaches beyond those 1.5 eV. Within 1.5 eV of the Fermi level it is lowest (0.22) at the Fermi level."]}, "run_times": {"this_property": ["Our DFT code, r²SCAN single point with density of states (20 atoms, 6×6×6 k-mesh, 12×12×12 k-mesh for the density of states, spin-polarised): 3.9 min on 16 vCPUs (AMD EPYC)."]}}